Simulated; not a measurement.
{"material": "amorphous SiO₂/largely crystalline HfO₂ with an oxide layer of 75% P and 25% Po", "family": "dipole layers between amorphous silica and largely crystalline hafnia", "design": {"dopant": "P", "codopant": "Po", "share": 25}, "added_cations_1e14_per_cm2": {"P": 5.44, "Po": 1.81}, "method": "Learned potentials made this structure. NEP89 quenched the two films, and PET-MAD relaxed them, and then, with every mass set to 25 u, melted the middle of the stack at 5000 K, held it at 3200 K for 4.5 ps, cooled it to 1400 K in 9 ps and then to 100 K, and relaxed it. r²SCAN at 500 eV (PAW, Γ point, dipole correction) then relaxed it for up to 12 steps, towards 0.12 eV/Å. Atoms tagged 0 stayed where the potentials put them, and those tagged 2 moved as one body. The undoped stacks' and crystalline oxides' values were calculated beforehand in the DFT code, with the same PAW files. A threshold shift is the vacuum step of a blank, which is the same stack with a layer of HfO₂, less this stack's. In trials with P alone, no chain of bonds joined the silica to the hafnia in 3 of 16 cells. The shift of such a cell is that of two separate faces with the oxide between them, and not of a bonded gate stack.", "check_against_measurements": "This method missed its check: for six elements, differences between mean shifts were 0.32 V off, where 0.25 was allowed and predicting no change gives 0.44. That supports a large change's direction, and not its size. The other quantities are unchecked. No measured shift was compared for P. No measured shift was compared for Po.", "limits": "There is no silicon channel, gate metal or fixed charge, and the layer was put at the interface by hand. The potentials have no explicit long-range electrostatics. PET-MAD's energies favour large dipoles more than r²SCAN's do, so it probably exaggerates differences between layers. The slab's free faces can set its gap. The melt's height is fixed by an assumed volume for each oxide, which the added thickness mostly repeats.", "note": "This is one small glass. Its step scatters from glass to glass by 0.6 to 1.2 V, depending on the layer, so only the mean of many is a prediction. A state's shares are as the DFT code divides it among the atoms, and another division would give other shares.", "zero_of_the_shifts": "The blank only adds HfO₂ to HfO₂, which should shift nothing, yet its vacuum step lies 0.26 ± 0.05 V from that of the stack with no layer, for an unknown cause. So the zero of these shifts is unsure by about that much, and those from the blank were mostly more negative than the measured ones.", "threshold_shift_of_all_cells_V": {"mean": -1.216, "standard_error": 0.086, "cells": 121, "mean_from_the_stack_with_no_layer": -0.967}, "r2SCAN": {"vacuum_step_hafnia_less_silica_eV": -0.591, "slab_gap_eV": 2.882, "highest_filled_state_shares": {"O": 0.95, "Si": 0.0, "Hf": 0.05, "P": 0.0, "Po": 0.0}, "lowest_empty_state_shares": {"O": 0.44, "Si": 0.03, "Hf": 0.0, "P": 0.01, "Po": 0.51}, "threshold_shift_V": -1.086, "largest_force_left_eV_per_angstrom": 0.593, "dopants": {"P": {"effective_coordination_number": 3.85, "oxygen_bond_angstrom": 1.538, "share_of_its_oxygens_on_Si": 0.14, "share_of_its_oxygens_on_Hf": 0.38}, "Po": {"effective_coordination_number": 3.12, "oxygen_bond_angstrom": 2.034, "share_of_its_oxygens_on_Si": 0.43, "share_of_its_oxygens_on_Hf": 0.0}}, "Si_O_Si_bridges": 45, "oxygens_on_one_Si": 6, "O_O_bonds": 0}, "structure_from_the_learned_potentials": {"cell_angstrom": [10.5, 10.5, 30.0], "elements": "O O O O Si O O Si Si Si O O Si O O O O Si Si O O O O O Si Si O Si O O O O O Si Si Si O Si Si Si Si O O O O O O Si O O O O O O O O O O Si Si Si O O Si O O Si O O O Si O O O Hf O O Hf O O O Hf O O Hf O Hf Hf O O O O Hf Hf Hf O O O Hf Hf O O O O O O O Hf Hf Hf Hf O O Hf Hf O O O O Hf O O Hf Hf O Hf O Hf O O O Hf O O O O O O Hf O O O O O O O O O O O P O O O O O P P O Po O O O P Po O P P O O O", "tags": "010010111110011101101110100110101000000001110010011010100001000001101110212112121222212221121112211222222211111112221111121121121212121222221211111111111111111111111111111", "positions_angstrom": [[6.782, 2.084, 7.353], [8.571, 8.782, 10.653], [2.41, 1.189, 8.151], [6.141, 0.869, 5.114], [9.819, 3.911, 12.126], [6.708, 7.78, 6.382], [5.248, 7.631, 11.676], [10.435, 1.106, 11.281], [0.02, 5.306, 9.665], [4.696, 8.867, 12.532], [3.165, 4.169, 12.164], [4.824, 8.987, 5.235], [7.979, 6.825, 6.8], [5.096, 2.306, 11.849], [4.731, 6.214, 9.589], [1.496, 5.292, 10.393], [10.348, 5.186, 8.036], [2.421, 0.438, 9.585], [8.51, 7.428, 9.738], [9.706, 1.882, 7.756], [1.38, 1.168, 10.583], [7.727, 1.351, 13.287], [9.909, 6.73, 10.072], [5.014, 4.557, 7.551], [5.191, 0.918, 11.016], [10.426, 5.354, 6.42], [1.465, 5.712, 5.968], [1.924, 5.174, 11.964], [2.084, 9.387, 9.22], [2.702, 5.34, 8.246], [9.642, 4.21, 10.524], [10.083, 3.88, 5.864], [2.426, 6.563, 12.668], [9.359, 0.531, 8.59], [7.016, 2.098, 5.741], [4.957, 0.007, 5.842], [5.346, 5.989, 5.292], [6.513, 0.741, 8.21], [1.21, 9.049, 7.874], [5.143, 7.518, 5.902], [9.977, 2.309, 6.21], [7.234, 6.588, 10.265], [10.326, 10.242, 12.152], [0.61, 4.684, 12.716], [9.336, 6.486, 5.925], [7.905, 10.429, 8.229], [3.815, 0.517, 10.312], [2.366, 6.455, 7.119], [0.948, 1.643, 5.875], [5.478, 10.208, 12.066], [6.208, 1.06, 9.768], [7.331, 5.355, 6.989], [8.6, 4.451, 13.086], [8.602, 1.874, 5.401], [4.155, 3.642, 9.853], [1.222, 7.476, 7.664], [6.362, 3.542, 5.34], [3.753, 7.246, 6.765], [2.174, 0.802, 6.555], [5.747, 6.358, 10.84], [5.979, 4.816, 6.27], [10.334, 9.829, 8.149], [5.356, 10.391, 7.44], [4.13, 4.898, 8.867], [1.809, 9.721, 6.526], [10.247, 7.748, 12.516], [4.545, 3.758, 11.443], [3.577, 0.885, 5.734], [9.334, 0.982, 10.122], [5.642, 4.948, 11.654], [9.306, 8.972, 12.086], [8.545, 7.534, 8.12], [7.676, 5.531, 23.06], [0.635, 1.742, 19.117], [2.424, 6.65, 23.356], [2.388, 6.846, 21.145], [9.542, 10.323, 17.37], [9.426, 1.398, 23.358], [0.865, 9.738, 19.247], [7.674, 8.057, 22.868], [9.317, 4.128, 20.839], [4.174, 4.066, 24.456], [4.166, 2.809, 22.873], [5.924, 8.022, 24.819], [2.424, 1.401, 23.358], [5.481, 4.114, 17.983], [5.926, 6.648, 23.351], [4.173, 9.315, 24.454], [2.427, 5.216, 24.886], [0.646, 6.98, 19.089], [7.787, 9.822, 19.373], [0.671, 8.056, 22.87], [7.757, 8.305, 20.77], [2.412, 5.938, 19.324], [2.398, 0.536, 19.653], [5.927, 5.214, 24.88], [0.672, 2.807, 22.875], [9.548, 9.38, 20.97], [6.076, 0.382, 19.509], [5.925, 1.399, 23.356], [9.425, 2.771, 24.828], [2.422, 8.023, 24.826], [5.924, 10.463, 24.883], [2.425, 10.465, 24.884], [4.174, 0.284, 23.064], [7.674, 2.806, 22.872], [6.108, 1.566, 21.165], [9.518, 5.613, 19.51], [7.607, 2.906, 20.772], [0.534, 2.915, 20.76], [4.202, 8.451, 20.776], [4.151, 7.106, 19.201], [5.982, 9.389, 20.957], [0.674, 9.312, 24.455], [7.675, 9.311, 24.453], [9.425, 10.461, 24.884], [6.556, 4.481, 20.561], [2.442, 9.461, 21.081], [5.852, 6.952, 21.196], [9.612, 0.249, 19.417], [9.476, 6.879, 21.183], [7.675, 0.282, 23.066], [7.323, 3.276, 17.124], [5.902, 5.902, 19.492], [9.424, 8.02, 24.822], [0.739, 8.285, 20.756], [8.496, 4.513, 18.161], [7.676, 4.065, 24.453], [3.968, 4.517, 19.862], [9.423, 5.214, 24.882], [4.167, 10.113, 19.37], [0.675, 4.063, 24.459], [2.219, 1.727, 21.193], [5.923, 2.774, 24.824], [2.93, 8.352, 15.365], [0.675, 0.28, 23.065], [0.676, 5.529, 23.066], [2.423, 2.773, 24.83], [9.426, 6.648, 23.353], [4.166, 8.059, 22.87], [7.697, 6.862, 19.289], [4.174, 5.533, 23.065], [9.402, 1.584, 21.091], [0.977, 4.539, 19.657], [5.895, 1.987, 16.002], [10.147, 2.34, 12.243], [5.077, 8.468, 14.072], [8.698, 1.955, 16.457], [3.773, 2.245, 18.62], [6.153, 0.019, 17.482], [5.847, 0.492, 16.104], [4.5, 10.314, 15.636], [7.651, 4.308, 15.42], [8.128, 9.304, 13.214], [9.418, 6.091, 14.952], [3.079, 9.157, 12.467], [8.92, 4.742, 14.637], [4.038, 3.732, 18.508], [2.994, 4.553, 17.694], [1.587, 8.179, 13.519], [9.337, 0.094, 14.886], [9.996, 3.614, 14.875], [5.166, 7.98, 16.564], [9.674, 0.817, 16.255], [1.128, 3.43, 16.179], [2.482, 3.278, 14.897], [4.428, 8.644, 15.495], [7.969, 0.128, 14.026], [6.907, 10.274, 15.142], [0.614, 1.31, 16.086], [7.434, 2.01, 18.926]]}, "structure_after_r2SCAN": {"cell_angstrom": [10.5, 10.5, 30.0], "elements": "O O O O Si O O Si Si Si O O Si O O O O Si Si O O O O O Si Si O Si O O O O O Si Si Si O Si Si Si Si O O O O O O Si O O O O O O O O O O Si Si Si O O Si O O Si O O O Si O O O Hf O O Hf O O O Hf O O Hf O Hf Hf O O O O Hf Hf Hf O O O Hf Hf O O O O O O O Hf Hf Hf Hf O O Hf Hf O O O O Hf O O Hf Hf O Hf O Hf O O O Hf O O O O O O Hf O O O O O O O O O O O P O O O O O P P O Po O O O P Po O P P O O O", "tags": "010010111110011101101110100110101000000001110010011010100001000001101110212112121222212221121112211222222211111112221111121121121212121222221211111111111111111111111111111", "positions_angstrom": [[6.782, 2.084, 7.353], [8.542, 8.685, 10.727], [2.41, 1.189, 8.151], [6.141, 0.869, 5.114], [9.857, 3.816, 12.176], [6.708, 7.78, 6.382], [5.481, 7.645, 11.548], [10.454, 0.993, 11.275], [0.038, 5.29, 9.685], [4.819, 8.836, 12.382], [3.224, 4.187, 12.209], [4.824, 8.987, 5.235], [7.979, 6.825, 6.8], [5.121, 2.304, 11.852], [4.769, 6.201, 9.574], [1.505, 5.236, 10.432], [10.348, 5.186, 8.036], [2.461, 0.414, 9.572], [8.559, 7.385, 9.733], [9.706, 1.882, 7.756], [1.401, 1.083, 10.589], [7.783, 1.178, 13.79], [10.002, 6.761, 10.04], [5.014, 4.557, 7.551], [5.228, 0.932, 11.002], [10.426, 5.354, 6.42], [1.465, 5.712, 5.968], [1.941, 5.134, 12.009], [2.117, 9.368, 9.202], [2.702, 5.34, 8.246], [9.627, 4.262, 10.608], [10.083, 3.88, 5.864], [2.385, 6.541, 12.711], [9.359, 0.531, 8.59], [7.016, 2.098, 5.741], [4.957, 0.007, 5.842], [5.346, 5.989, 5.292], [6.513, 0.741, 8.21], [1.21, 9.049, 7.874], [5.143, 7.518, 5.902], [9.977, 2.309, 6.21], [7.344, 6.42, 10.184], [10.355, 10.11, 12.129], [0.669, 4.546, 12.771], [9.336, 6.486, 5.925], [7.905, 10.429, 8.229], [3.858, 0.536, 10.284], [2.366, 6.455, 7.119], [0.948, 1.643, 5.875], [5.583, 10.211, 12.008], [6.236, 1.11, 9.755], [7.331, 5.355, 6.989], [8.707, 4.167, 13.308], [8.602, 1.874, 5.401], [4.139, 3.654, 9.869], [1.222, 7.476, 7.664], [6.362, 3.542, 5.34], [3.753, 7.246, 6.765], [2.174, 0.802, 6.555], [5.851, 6.298, 10.772], [5.979, 4.816, 6.27], [10.334, 9.829, 8.149], [5.356, 10.391, 7.44], [4.13, 4.898, 8.867], [1.809, 9.721, 6.526], [10.216, 7.633, 12.652], [4.571, 3.757, 11.451], [3.577, 0.885, 5.734], [9.34, 0.909, 10.132], [5.698, 4.923, 11.625], [9.3, 8.844, 12.157], [8.545, 7.534, 8.12], [7.763, 4.846, 23.318], [0.731, 1.053, 19.393], [2.511, 5.965, 23.615], [2.496, 6.158, 21.386], [9.739, 9.752, 17.562], [9.513, 0.714, 23.616], [0.956, 9.03, 19.499], [7.76, 7.372, 23.126], [9.397, 3.436, 21.082], [4.261, 3.381, 24.715], [4.253, 2.125, 23.132], [6.011, 7.338, 25.078], [2.51, 0.716, 23.616], [5.554, 3.533, 18.235], [6.013, 5.964, 23.61], [4.26, 8.63, 24.713], [2.514, 4.531, 25.145], [0.753, 6.296, 19.345], [7.858, 9.217, 19.616], [0.758, 7.372, 23.129], [7.824, 7.676, 21.033], [2.506, 5.242, 19.576], [2.481, -0.165, 19.932], [6.014, 4.53, 25.138], [0.759, 2.122, 23.134], [9.636, 8.7, 21.204], [6.109, -0.251, 19.763], [6.012, 0.714, 23.615], [9.512, 2.086, 25.086], [2.509, 7.338, 25.084], [6.011, 9.778, 25.141], [2.512, 9.78, 25.142], [4.261, -0.401, 23.323], [7.761, 2.122, 23.131], [6.202, 0.879, 21.425], [9.626, 4.956, 19.811], [7.68, 2.233, 21.041], [0.619, 2.222, 21.026], [4.288, 7.749, 21.034], [4.26, 6.41, 19.427], [6.056, 8.732, 21.198], [0.761, 8.627, 24.713], [7.762, 8.626, 24.712], [9.512, 9.777, 25.143], [6.628, 3.81, 20.873], [2.523, 8.776, 21.353], [5.926, 6.291, 21.455], [9.716, -0.433, 19.663], [9.579, 6.202, 21.449], [7.762, -0.403, 23.324], [7.404, 2.707, 17.43], [6.02, 5.22, 19.77], [9.51, 7.335, 25.081], [0.829, 7.594, 21.018], [8.506, 3.945, 18.468], [7.763, 3.38, 24.711], [4.041, 3.823, 20.124], [9.51, 4.529, 25.14], [4.236, 9.401, 19.624], [0.762, 3.378, 24.718], [2.31, 1.04, 21.455], [6.01, 2.089, 25.083], [2.884, 8.2, 15.124], [0.762, -0.405, 23.323], [0.763, 4.844, 23.324], [2.51, 2.089, 25.088], [9.513, 5.963, 23.611], [4.253, 7.374, 23.129], [7.782, 6.231, 19.582], [4.26, 4.848, 23.324], [9.474, 0.896, 21.325], [1.073, 3.874, 19.979], [5.982, 1.43, 16.349], [10.138, 2.24, 12.184], [5.082, 8.368, 13.921], [8.868, 1.444, 16.844], [4.01, 1.546, 18.901], [6.145, -0.683, 17.698], [5.936, -0.063, 16.369], [4.583, 9.897, 15.76], [7.796, 3.699, 15.636], [8.16, 9.21, 13.298], [10.004, 5.013, 15.444], [3.216, 9.068, 12.175], [9.096, 3.955, 14.851], [4.136, 3.051, 18.771], [3.043, 3.776, 17.943], [1.697, 8.31, 13.321], [9.472, -0.285, 15.109], [9.977, 2.653, 14.794], [5.024, 7.391, 16.26], [9.867, 0.349, 16.54], [1.174, 3.037, 15.988], [2.481, 2.725, 14.703], [4.408, 8.322, 15.339], [8.076, -0.127, 14.326], [7.037, 9.808, 15.387], [0.793, 0.883, 16.381], [7.397, 1.42, 19.152]]}, "run_times": ["melt and quench of 2 cells with the learned potential PET-MAD, 64 runs (171 atoms): 2,550 to 6,141 s each on 4 vCPUs (AMD EPYC, Intel Xeon).", "r²SCAN relaxation, 126 runs (171 atoms): 370 to 3,231 s each on 16 vCPUs (AMD EPYC, Intel Xeon).", "HSE06 single point, 4 runs (171 atoms): 713 to 1,000 s each on 16 vCPUs (AMD EPYC)."]}